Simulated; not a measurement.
{"formula": "AgHg2NpO6", "space_group": "P-1", "property": "electric field gradients and quadrupole couplings", "method": {"name": "r²SCAN+rVV10", "program": "dft", "known_error": "These runs use's own PAW data, which differ from the ground state's."}, "notes": ["The gradients are for atoms at rest. Vzz is the tensor's principal value of largest size. A coupling is the size of eQVzz/h, for the isotope's tabulated quadrupole moment Q (Stone, IAEA, INDC(NDS)-0833, 2021). A site's number counts its element's sites in the structure's order.", "Spin–orbit coupling is left out, which can move the gradients at and beside Hg and Np. In our tests it moved some heavy elements' by next to nothing, and Bi's in Bi₂Se₃ by over half.", "We haven't compared a gradient at Hg with measurement, so the known error doesn't cover it.", "The remaining notes are on the crystal's structure and ground state.", "Where empty 5f levels set the gap, that in r²SCAN+rVV10 can be far narrower than a hybrid functional's, and we haven't tested it against measurement."], "caution": "Some of these results are doubtful; see the notes after them.", "structure": {"cell": {"a": 5.224, "b": 6.087, "c": 6.279, "alpha": 100.22, "beta": 118.83, "gamma": 110.61}, "sites": [["Ag", "1a", 0, 0, 0], ["Hg", "2i", 0.483, 0.1632, 0.7379], ["Np", "1g", 0, 0.5, 0.5], ["O", "2i", 0.0943, 0.8893, 0.7102], ["O", "2i", 0.1235, 0.6344, 0.2697], ["O", "2i", 0.4428, 0.5987, 0.7541]], "relaxed_in": "r²SCAN+rVV10", "starting_structure": "a calculated one from the Alexandria database"}, "values": {"sites": {"Ag": {"Vzz_1e21_V_per_m2": 15.7, "asymmetry": 0.93}, "Hg": {"Vzz_1e21_V_per_m2": -55.7, "asymmetry": 0.16, "Vzz_axis": "towards a neighbouring O", "isotope": "201Hg", "quadrupole_coupling_size_MHz": 521, "highest_NQR_line_MHz": 262}, "Np": {"Vzz_1e21_V_per_m2": null}, "O1": {"Vzz_1e21_V_per_m2": 9.36, "asymmetry": 0.65, "isotope": "17O", "quadrupole_coupling_size_MHz": 5.8, "highest_NQR_line_MHz": 1.62}, "O2": {"Vzz_1e21_V_per_m2": 9.54, "asymmetry": 0.12, "isotope": "17O", "quadrupole_coupling_size_MHz": 5.9, "highest_NQR_line_MHz": 1.77}, "O3": {"Vzz_1e21_V_per_m2": 2.96, "asymmetry": 0.75, "isotope": "17O", "quadrupole_coupling_size_MHz": 1.83, "highest_NQR_line_MHz": 0.506}}}, "ground_state": {"method": "r²SCAN+rVV10", "program": "dft", "energy_above_hull_meV_per_atom": 59, "magnetic_order": "none"}, "notes_on_the_results": {"notes": ["In 10²¹ V/m², Vzz comes out as +86.0 (asymmetry 0.14) at Np. That isn't given as a value, since the f shell may be partly filled, and this calculation can't be relied on for which of its orbitals are filled.", "Where the asymmetry is near 1, Vzz's sign and axis say little.", "The remaining notes are on the crystal's structure and ground state.", "The crystal's strongest bonds, judged by their lengths, formed layers before its relaxation, and now form a three-dimensional network."]}, "run_times": {"this_property": ["r²SCAN+rVV10 single point with electric field gradients (10 atoms, 252 k-points): 26 s on 4 vCPUs (Intel Xeon)."]}}